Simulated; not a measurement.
{"formula": "SrScMg4", "space_group": "F-43m", "property": "plasma frequency and Fermi velocity", "method": {"name": "r²SCAN", "program": "The DFT code and BoltzTraP2 26.3.1", "known_error": "In our tests on 28 metals, its plasma frequencies missed the measured ones by 13% in the median and were mostly too high, most of all in the magnets Fe and FeSn, at 1.7 and 2.6 times the measured."}, "notes": ["BoltzTraP2 interpolated the bands from 286 irreducible k-points. The sums over the Fermi surface are at 300 K, without spin–orbit coupling. The plasma frequency is Drude's, unscreened. All electrons are taken to have one mean free path λ, which isn't calculated. Correlations that make electrons heavier are left out."], "values": {"plasma_frequency_eV": 3.56, "rms_fermi_velocity_1e5_m_per_s": 4.35, "resistivity_times_mean_free_path_1e-16_ohm_m2": 17.5}, "structure": {"cell": {"a": 8.648}, "sites": [["Sr", "4a", 0, 0, 0], ["Sc", "4c", 0.25, 0.25, 0.25], ["Mg", "16e", 0.6238, 0.6238, 0.6238]], "relaxed_in": "r²SCAN", "starting_structure": "a calculated one from the Alexandria database"}, "ground_state": {"method": "r²SCAN", "program": "dft", "energy_above_hull_meV_per_atom": 75, "magnetic_order": "none"}, "notes_on_the_results": {"notes": ["On their own k-mesh, these sums have 0.69 states per eV and atom at the Fermi level."]}, "run_times": {"this_property": ["r²SCAN single point with band energies, 3 runs (6 atoms, 7×7×7 k-mesh): from 16 s (bands at 29 k-points) to 20 s (bands at 56 k-points) on 4 vCPUs (Intel Xeon), summing to 55 s.", "r²SCAN single point with band energies, 4 runs (6 atoms, 7×7×7 k-mesh): from 8 s to 39 s (both of those: bands at 320 k-points) on 16 vCPUs, summing to 66 s.", "BoltzTraP2, band interpolation and Boltzmann transport, 4 runs (6 atoms, 6 bands): from 5 s (29 irreducible k-points) to 7 s (56 irreducible k-points) on 4 vCPUs (Intel Xeon), summing to 24 s.", "Together these used 23 vCPU-minutes."]}}